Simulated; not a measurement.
{"formula": "ScCoNi", "space_group": "Imma", "property": "plasma frequency and Fermi velocity", "method": {"name": "r²SCAN", "program": "The DFT code and BoltzTraP2 26.3.1", "known_error": "In our tests on 28 metals, its plasma frequencies missed the measured ones by 13% in the median and were mostly too high, most of all in the magnets Fe and FeSn, at 1.7 and 2.6 times the measured."}, "notes": ["BoltzTraP2 interpolated the bands from 1006 irreducible k-points. The sums over the Fermi surface are at 300 K, without spin–orbit coupling. The plasma frequency is Drude's, unscreened. All electrons are taken to have one mean free path λ, which isn't calculated. Correlations that make electrons heavier are left out.", "These are the figures of the magnetic order that is given, and can change much with that order.", "The remaining notes are on the crystal's structure and ground state.", "r²SCAN puts the magnetic metals Cr, Fe and Co too low in energy beside many of their compounds, so one that has been made can seem unstable, most of all where that element is among its competing phases.", "r²SCAN can give a metal moments that are too large, or that the real one lacks, and can choose the wrong order."], "values": {"plasma_frequency_eV": 3.4, "rms_fermi_velocity_1e5_m_per_s": 2.84, "resistivity_times_mean_free_path_1e-16_ohm_m2": 14.1, "lowest_plasma_frequency_eV": 3.23, "highest_plasma_frequency_eV": 3.54, "resistivity_times_mean_free_path_along_best_axis_1e-16_ohm_m2": 13.0, "resistivity_times_mean_free_path_along_worst_axis_1e-16_ohm_m2": 16.9, "spin_polarisation_of_current_percent": 23}, "structure": {"cell": {"a": 4.716, "b": 4.872, "c": 7.058}, "sites": [["Sc", "4e", 0, 0.25, 0.6223], ["Co", "4c", 0.25, 0.25, 0.25], ["Ni", "4a", 0, 0, 0]], "relaxed_in": "r²SCAN", "starting_structure": "a calculated one from the Alexandria database"}, "ground_state": {"method": "r²SCAN", "program": "dft", "energy_above_hull_meV_per_atom": 35, "magnetic_order": "ferromagnetic"}, "notes_on_the_results": {"notes": ["The plasma frequency is 3.54 eV along a, 3.44 along b and 3.23 along c, with a root mean square of 3.40.", "The resistivity times λ is 13.0 × 10⁻¹⁶ Ω m² along a, 13.1 along b and 16.9 along c, with a harmonic mean of 14.1.", "The mean plasma frequency is 2.67 eV for the majority spin and 2.11 eV for the minority spin, which add in squares. In these sums the two spins have 0.21 and 0.54 states per eV and atom, with root-mean-square velocities of 4.23 and 2.07 × 10⁵ m/s. With one relaxation time, the current's spin polarisation is 23%, in favour of the majority spin."]}, "run_times": {"this_property": ["r²SCAN single point with band energies, 6 runs (6 atoms, 1,152 k-points, spin-polarised): from 14 s (bands at 320 k-points) to 40 s (bands at 503 k-points) on 16 vCPUs (Intel Xeon), summing to 2.5 min.", "BoltzTraP2, band interpolation and Boltzmann transport, 3 runs (6 atoms, 15 bands): from 9 s (428 irreducible k-points) to 14 s (1,006 irreducible k-points) on 4 vCPUs (AMD EPYC), summing to 33 s.", "Together these used 43 vCPU-minutes."]}}